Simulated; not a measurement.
{"formula": "SrCuAs2O7", "space_group": "P2_1/c", "property": "pair of antisites", "of": {"defect": "two of As, Cu and Sr on each other's sites", "charge": 0}, "method": {"name": "r²SCAN supercell, relaxed in a fixed cell", "program": "dft", "known_error": "It wasn't checked against measurement; in our tests larger cells changed it by up to 0.52 eV, and may change it by more where the two atoms aren't neighbours or leave their sites."}, "notes": ["Only the neutral defect was calculated, though in a crystal with a gap a charged one may cost less.", "The remaining notes are on the crystal's structure and ground state.", "r²SCAN can choose the wrong magnetic order, or give one to a crystal that really has none."], "caution": "Some of these results are doubtful; see the notes after them.", "structure": {"cell": {"a": 5.603, "b": 8.278, "c": 13.851, "beta": 111.9}, "sites": [["Sr", "4e", 0.0055, 0.1608, 0.216], ["Cu", "4e", 0.3228, 0.6392, 0.6188], ["As", "4e", 0.3311, 0.1864, 0.0059], ["As", "4e", 0.4045, 0.0296, 0.6571], ["O", "4e", 0.0977, 0.1619, 0.8909], ["O", "4e", 0.1589, 0.0512, 0.6951], ["O", "4e", 0.2778, 0.0955, 0.1056], ["O", "4e", 0.3144, 0.1057, 0.5311], ["O", "4e", 0.3274, 0.627, 0.7655], ["O", "4e", 0.3604, 0.6508, 0.4819], ["O", "4e", 0.4961, 0.1599, 0.3472]], "relaxed_in": "r²SCAN", "starting_structure": "a calculated one from the Materials Project"}, "values": {"energy_to_exchange_two_nearby_atoms_eV": null}, "ground_state": {"method": "r²SCAN", "program": "dft", "energy_above_hull_meV_per_atom": 0, "magnetic_order": "antiferromagnetic"}, "notes_on_the_results": {"notes": ["Its energy isn't settled. One Sr lies 7.0 Å away, about as far as the supercell reaches, yet its bond to one O, which is 6.5 Å from the defect, goes from 3.00 to 3.36 Å. So the distortion may be that of the defect and its copies together, and a lone one's may differ. In a supercell of 88 atoms that repeats every 10.0 Å, the calculation gave 2.84 eV for the exchange of Cu–Sr (3.96 Å). A lone swap's energy in this crystal may be very different, so nothing here counts as a value. A learned potential (PET-OMat) gave DFT its first guess.", "The remaining notes are on the crystal's structure and ground state.", "Without a U, the gap in r²SCAN of a compound with moments on an open d shell can be several times too narrow."]}, "run_times": {"this_property": ["The learned potential PET-OMat, relaxations of a supercell with an antisite pair (88 atoms, 15 defect positions): 3.1 min on 16 vCPUs (Intel Xeon).", "r²SCAN relaxation in a fixed cell, 6 runs (88 atoms, 8 k-points, spin-polarised): from 92 s (7 steps) to 2.4 min (8 steps) on 16 vCPUs (AMD EPYC), summing to 11 min.", "r²SCAN single point, 7 runs (spin-polarised): from 24 s (44 atoms, 16 k-points) to 1.9 min (88 atoms, 18 k-points) on 16 vCPUs (AMD EPYC), summing to 6.5 min.", "Together these used 5.6 vCPU-hours.", "Its runs, timed or not, include those on the perfect crystal."]}}